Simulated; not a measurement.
{"formula": "C6H6CaCl2N2O", "space_group": "Pc", "property": "Seebeck coefficient against doping and temperature", "of": {"carriers": "holes"}, "method": {"name": "Boltzmann equation at a constant relaxation time, on HSE06's bands with spin–orbit coupling, as our own script fitted them to its levels and r²SCAN's", "program": "The DFT code and BoltzTraP2 26.3.1", "known_error": "In our only tests with gaps over 1 eV in r²SCAN, on three oxides and TiCoSb, whose gaps reach 2.2 eV, it fell short of all 14 measured coefficients, typically by a third."}, "notes": ["BoltzTraP2 interpolated the bands from 126 k-points that symmetry leaves distinct, and misses further points near the edges by about 3 meV.", "Each mass is that of one parabolic band with as many holes and the same conductivity or Seebeck coefficient.", "While one sign of carrier conducts, the coefficient depends on how the relaxation time changes with energy, and not on its length. The second set of values has scattering in proportion to the density of states, which in doped crystals missed measurements by more, nearly always falling short, and sometimes had the wrong sign.", "The highest power factor is sought among the dopings of 10¹⁷ to 10²¹ per cm³ that give the coefficient the carriers' own sign, and leave the Fermi level within 0.5 eV of the gap.", "Doping only moves the Fermi level in the static crystal's bands, which is crude at 10²¹ per cm³. Phonon drag and polarons are left out, and whether the crystal can be so doped or so heated isn't calculated.", "The remaining notes are on the crystal's structure and ground state.", "The gap in r²SCAN+rVV10 is typically 20 to 30% too narrow, by our tests."], "caution": "Some of these results are doubtful; see the notes after them.", "structure": {"cell": {"a": 3.883, "b": 8.152, "c": 14.905, "beta": 98.07}, "sites": [["Ca", "2a", 0.004, 0.073, -0.0036], ["C", "2a", -0.0424, 0.4516, 0.3148], ["C", "2a", 0.0192, 0.2203, 0.7849], ["C", "2a", 0.0512, 0.4973, 0.7328], ["C", "2a", 0.0762, 0.3296, 0.7166], ["C", "2a", 0.152, 0.2593, 0.6295], ["C", "2a", 0.9078, 0.4307, 0.8789], ["O", "2a", 0.0848, 0.1125, 0.6121], ["N", "2a", 0.2874, 0.3566, 0.5717], ["N", "2a", 0.9439, 0.2692, 0.8654], ["H", "2a", 0.0411, 0.0894, 0.7742], ["H", "2a", 0.0942, 0.4123, 0.1823], ["H", "2a", 0.3587, 0.4747, 0.5855], ["H", "2a", 0.3495, 0.304, 0.5141], ["H", "2a", 0.8371, 0.4655, 0.9442], ["H", "2a", 0.9245, 0.3229, 0.3291], ["Cl", "2a", 0.4656, 0.1037, 0.4114], ["Cl", "2a", 0.5446, 0.2603, 0.0727]], "relaxed_in": "r²SCAN+rVV10", "starting_structure": "a measured one from the Crystallography Open Database"}, "values": {"net_doping_per_cm3": [1e+18, 1e+19, 1e+20, 1e+21], "seebeck_coefficient_microvolt_per_K": {"300 K": [699, 500, 304, 105], "600 K": [739, 541, 342, 137], "900 K": [765, 566, 368, 166]}, "seebeck_coefficient_with_scattering_by_density_of_states_microvolt_per_K": {"300 K": [594, 397, 216, 101], "600 K": [704, 506, 310, 120], "900 K": [739, 540, 342, 143]}, "seebeck_coefficient_by_axis_microvolt_per_K": {"best conducting": {"300 K": [710, 512, 313, 107], "600 K": [739, 540, 341, 132], "900 K": [759, 560, 361, 157]}, "second": {"300 K": [633, 435, 241, 65], "600 K": [718, 520, 323, 140], "900 K": [780, 582, 385, 200]}, "third": {"300 K": [683, 486, 295, 139], "600 K": [797, 599, 402, 213], "900 K": [830, 632, 433, 234]}}, "conductivity_over_relaxation_time_1e18_per_ohm_m_s": {"300 K": [0.0055, 0.055, 0.54, 4.6], "600 K": [0.0041, 0.041, 0.4, 3.5], "900 K": [0.0031, 0.031, 0.31, 2.7]}, "conductivity_over_relaxation_time_by_axis_1e18_per_ohm_m_s": {"best conducting": {"300 K": [0.014, 0.14, 1.4, 12], "600 K": [0.011, 0.11, 1.1, 9.3], "900 K": [0.0079, 0.079, 0.78, 6.8]}, "second": {"300 K": [0.0022, 0.022, 0.2, 1.1], "600 K": [0.0011, 0.011, 0.11, 0.83], "900 K": [0.00085, 0.0085, 0.083, 0.73]}, "third": {"300 K": [0.00057, 0.0056, 0.053, 0.42], "600 K": [0.00051, 0.0051, 0.051, 0.52], "900 K": [0.00052, 0.0052, 0.052, 0.53]}}, "fermi_level_below_the_valence_band_top_eV": {"300 K": [-0.15, -0.09, -0.02, 0.06], "600 K": [-0.35, -0.23, -0.11, 0.03], "900 K": [-0.57, -0.39, -0.21, -0.01]}, "conductivity_mass_in_electron_masses": {"300 K": [5.1, 5.1, 5.2, 6.1], "600 K": [6.9, 6.9, 7.0, 8.0], "900 K": [9.1, 9.1, 9.2, 10]}, "seebeck_mass_in_electron_masses": {"300 K": [4.9, 4.9, 4.9, 3.8], "600 K": [3.4, 3.3, 3.3, 2.7], "900 K": [2.7, 2.7, 2.7, 2.4]}, "highest_power_factor_over_relaxation_time_1e10_W_per_m_K2_s": {"300 K": 7.0, "600 K": 7.7, "900 K": 7.7}, "doping_at_that_power_factor_per_cm3": {"300 K": 4e+20, "600 K": 5e+20, "900 K": 7e+20}, "seebeck_coefficient_at_that_power_factor_microvolt_per_K": {"300 K": 183, "600 K": 193, "900 K": 197}, "gap_of_these_bands_eV": 4.77}, "ground_state": {"method": "r²SCAN+rVV10", "program": "dft", "energy_above_hull_meV_per_atom": 167, "magnetic_order": "none"}, "notes_on_the_results": {"notes": ["The holes are so heavy that they may hop rather than move in bands, which the calculation assumes.", "The bands are r²SCAN's, corrected by a fit to HSE06's own levels at 60 k-points. Near the edges the fit misses a point that is left out of it by about 20 meV, on average.", "The bands have a gap of 4.77 eV, against a gap of 3.96 eV in r²SCAN with spin–orbit coupling.", "Within 0.3 eV of their top, the valence bands have maxima at a point near k = (0.01, 0.5, −0.33) (2 valleys, in one spin–orbit branch), at the zone-boundary point k = (0, 0.5, 0) (one valley, in one spin–orbit branch, 0.02 eV lower), at the zone-boundary point k = (0, 0, 0.5) (one valley, in one spin–orbit branch, 0.04 eV lower) and at the zone-boundary point k = (0, 0.5, 0) (one valley, 0.27 eV lower). Here k is in the reciprocal axes of the conventional cell. Near the valence band's top the fit misses one of HSE06's own levels by 94 meV, so a valley there may be only the fit's, and the holes' masses and coefficients may be well off. Valleys with a barrier of under 15 meV between them count as one. Where the coupling parts the spins, a valley that is named for a point may lie beside it.", "The values without an axis are for grains of all orientations side by side. In so low a symmetry the axes are the conductivity's principal ones, which are found anew at each doping and temperature. It can conduct under 5% as well along the third as it does at best, so the coefficient there is of little use."]}, "run_times": {"this_property": ["r²SCAN single point (36 atoms, 20 k-points): 21 s on 4 vCPUs (AMD EPYC).", "r²SCAN single point (36 atoms, 84 k-points): 21 s on 16 vCPUs (AMD EPYC).", "r²SCAN single point with band energies, 2 runs (36 atoms, 20 k-points): 19 s (bands at 34 k-points) and 37 s (bands at 82 k-points) on 16 vCPUs (AMD EPYC).", "r²SCAN+SOC single point with band energies, 5 runs (36 atoms, 20 k-points): from 36 s (bands at 6 k-points) to 3.3 min (bands at 89 k-points) on 16 vCPUs (Intel Xeon), summing to 7.3 min.", "Gaussian-process model of a hybrid's correction to the bands, 5 runs: 1 to 4 s each on 4 vCPUs (Intel Xeon), summing to 13 s.", "HSE06+SOC single point with band energies, 4 runs (36 atoms, 10 k-points, light settings): from 4.1 min (bands at 12 k-points) to 11 min (bands at 18 k-points) on 32 vCPUs (Intel Xeon), summing to 25 min.", "BoltzTraP2, band interpolation and Boltzmann transport (36 atoms, 46 bands, 126 irreducible k-points): 8 s on 4 vCPUs (Intel Xeon).", "BoltzTraP2, band interpolation and search for valleys (36 atoms, 46 bands, 126 irreducible k-points): 2 s on 4 vCPUs (Intel Xeon).", "Together these used 16 vCPU-hours."]}}